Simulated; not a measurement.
{"formula": "TiMn2P12", "space_group": "C2/c", "property": "magnetic ground state among collinear orders", "method": {"name": "r²SCAN", "program": "dft", "known_error": "On metals of V to Ni other than oxides and halides in our tests, it told rightly whether a magnet has a net moment or is an antiferromagnet in 82 of 96, made strong magnets' net moments 14% too large on average, and gave moments to 13 of 22 that have no magnetic order. Its competing phases and elements may have used one too. Put on one zero, their energies agreed within 0.13 meV per atom in nine of ten, but about one magnetic run in fifty ended in another state."}, "notes": ["The moments are spins alone, and a site's is that within a sphere whose radius is about 0.4 of its atom's shortest bond.", "A label such as P5 counts that element's sites, in the structure's order.", "The polarisation is averaged over about 0.1 eV.", "Moments that are too large can reverse the polarisation's sign, as they do in iron.", "In our tests r²SCAN made most magnetic metals' net moments too large, a few by over half. A weak moment can be several times too large, and even a large one may not be real."], "caution": "Some of these results are doubtful; see the notes after them.", "values": {"magnetic_order": "ferromagnetic", "kind_of_order_is_decided_in_this_method": true, "net_moment_μB_per_formula_unit": 0.48, "magnetisation_T": 0.025, "site_moments_μB": {"Ti": [0.21, -0.27], "Mn": [0.62, 0.05], "P5": [0.0, -0.04]}, "spin_polarisation_at_fermi_level_percent": 0, "list_of_orders": [{"order": "parallel spins", "energy_meV_per_magnetic_atom": -4.0}, {"order": "spins opposed in all of the Mn–Mn pairs at 4.88 Å and all at 5.93 Å (0.1 μB on Ti)", "energy_meV_per_magnetic_atom": -1.7}, {"order": "spins opposed in none of the Mn–Mn pairs at 4.88 Å and all at 5.93 Å (no moment on Ti)", "energy_meV_per_magnetic_atom": -1.1}, {"order": "Mn opposed to Ti (spins opposed in all of the Mn–Ti pairs at 4.33 Å, all at 4.37 Å, all at 4.39 Å, none of the Mn–Mn pairs at 4.88 Å and none at 5.93 Å)", "energy_meV_per_magnetic_atom": -0.6}, {"order": "parallel spins (0.1 μB on Ti)", "energy_meV_per_magnetic_atom": 0}]}, "structure": {"cell": {"a": 16.037, "b": 5.792, "c": 10.645, "beta": 115.22}, "sites": [["Ti", "4e", 0, 0.1972, 0.25], ["Mn", "8f", 0.1829, 0.3103, 0.0462], ["P", "8f", 0.0326, 0.4495, 0.9281], ["P", "8f", 0.0627, 0.148, 0.667], ["P", "8f", 0.1173, 0.0509, 0.508], ["P", "8f", 0.1572, 0.3254, 0.2438], ["P", "8f", 0.1782, 0.3266, 0.8364], ["P", "8f", 0.2261, 0.3202, 0.5744]], "relaxed_in": "r²SCAN", "starting_structure": "a calculated one from the Materials Project"}, "ground_state": {"method": "r²SCAN", "program": "dft", "energy_above_hull_meV_per_atom": 5}, "notes_on_the_results": {"notes": ["By their coarse meshes of k-points, the list's energies can be several meV off.", "The opposed moments on Ti are too small to count in the order's name, and over 0.5 μB they would make it ferrimagnetic.", "This is the lowest state found from 17 collinear starts. The list's distances and energies, per magnetic atom, are from rougher runs with fewer k-points, on the structure relaxed from parallel spins. With the two compared states relaxed and with the full k-points, the best other state lies 24 meV per magnetic atom higher. The list leaves out further states, from +0.9 up. The atoms that count as magnetic here are half of the Mn.", "In its magnetic order, a distortion shifts atoms by up to 0.03 Å, which is averaged out in the structure that is given.", "It isn't a half-metal: the majority spin has a gap of 0.14 eV, but the Fermi level lies 0.18 eV above it.", "The ground state's bands, in r²SCAN, touch or overlap only slightly, and that functional can close a real gap."]}}